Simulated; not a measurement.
{"formula": "Mg5In2Ga5", "space_group": "C2/m", "property": "electric field gradients and quadrupole couplings", "method": {"name": "r²SCAN", "program": "dft", "known_error": "In our tests on 74 crystals, 83 quadrupole couplings of various elements lay typically 10% from the measured ones, and within 25% four times in five, though small ones can be far off."}, "notes": ["The gradients are for atoms at rest. Vzz is the tensor's principal value of largest size. A coupling is the size of eQVzz/h, for the isotope's tabulated quadrupole moment Q (Stone, IAEA, INDC(NDS)-0833, 2021). A site's number counts its element's sites in the structure's order.", "Spin–orbit coupling is left out, which can move the gradients at and beside In. In our tests it moved some heavy elements' by next to nothing, and Bi's in Bi₂Se₃ by over half."], "caution": "Some of these results are doubtful; see the notes after them.", "values": {"sites": {"Mg1": {"Vzz_1e21_V_per_m2": -0.16, "asymmetry": 0.71, "isotope": "25Mg", "quadrupole_coupling_size_MHz": 0.751, "highest_NQR_line_MHz": 0.208}, "Mg2": {"Vzz_1e21_V_per_m2": -0.42, "asymmetry": 0.41, "isotope": "25Mg", "quadrupole_coupling_size_MHz": 2.04, "highest_NQR_line_MHz": 0.592}, "Mg3": {"Vzz_1e21_V_per_m2": -0.4, "asymmetry": 0.43, "isotope": "25Mg", "quadrupole_coupling_size_MHz": 1.95, "highest_NQR_line_MHz": 0.564}, "In": {"Vzz_1e21_V_per_m2": 5.76, "asymmetry": 0.97, "isotope": "115In", "quadrupole_coupling_size_MHz": 107, "highest_NQR_line_MHz": 16.5}, "Ga1": {"Vzz_1e21_V_per_m2": -4.36, "asymmetry": 0.48, "Vzz_axis": "along b", "isotope": "69Ga", "quadrupole_coupling_size_MHz": 18.0, "highest_NQR_line_MHz": 9.35}, "Ga2": {"Vzz_1e21_V_per_m2": 5.08, "asymmetry": 0.37, "Vzz_axis": "at 77° to its shortest bond (to Ga)", "isotope": "69Ga", "quadrupole_coupling_size_MHz": 21.0, "highest_NQR_line_MHz": 10.7}, "Ga3": {"Vzz_1e21_V_per_m2": 4.39, "asymmetry": 0.36, "Vzz_axis": "at 79° to its shortest bond (to Ga)", "isotope": "69Ga", "quadrupole_coupling_size_MHz": 18.1, "highest_NQR_line_MHz": 9.26}}}, "structure": {"cell": {"a": 13.93, "b": 4.111, "c": 10.017, "beta": 122.78}, "sites": [["Mg", "2a", 0, 0, 0], ["Mg", "4i", 0.0932, 0, 0.7657], ["Mg", "4i", 0.1644, 0, 0.5214], ["In", "4i", 0.4165, 0, 0.7383], ["Ga", "2d", 0, 0.5, 0.5], ["Ga", "4i", 0.2508, 0, 0.2208], ["Ga", "4i", 0.3396, 0, 0.9849]], "relaxed_in": "r²SCAN", "starting_structure": "a calculated one from the Alexandria database"}, "ground_state": {"method": "r²SCAN", "program": "dft", "energy_above_hull_meV_per_atom": 94, "magnetic_order": "none"}, "notes_on_the_results": {"notes": ["At Ga1, a coarser mesh of k-points changes the gradient by 7%.", "At Ga2, a coarser mesh of k-points changes the gradient by 7%.", "By Löwdin's projections, Ga1's p orbital along the axis of Vzz holds 1.10 electrons, and the two across it 0.80 each on average; Ga2's p orbital along the axis of Vzz holds 0.75 electrons, and the two across it 0.85 each on average; Ga3's p orbital along the axis of Vzz holds 0.72 electrons, and the two across it 0.83 each on average. These counts move charge from anions to cations, so they compare only between sites with like neighbours, and to about 0.03 electron. In our tests such counts followed large changes of a gradient, but not always those of about 10%.", "At Mg1, Mg2, Mg3 and In, a coarser mesh of k-points may change the gradient by up to a quarter, or by 0.04 × 10²¹ V/m² where it is small.", "Where the asymmetry is near 1, Vzz's sign and axis say little.", "The remaining notes are on the crystal's structure and ground state.", "Started from a learned potential's guess instead, DFT relaxes the crystal into another form, with space group C2/m and 20.40 Å³ per atom, which is 11 meV per atom lower, and which the energy above the hull doesn't count."]}, "run_times": {"this_property": ["r²SCAN single point with electric field gradients, 2 runs (12 atoms): 17 s (400 k-points) and 24 s (800 k-points) on 16 vCPUs (AMD EPYC).", "r²SCAN single point (12 atoms, 400 k-points): 22 s on 16 vCPUs (AMD EPYC).", "Together these used 17 vCPU-minutes."]}}